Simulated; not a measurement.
{"formula": "ScRh2Ge", "space_group": "P4/mmm", "property": "plasma frequency and Fermi velocity", "method": {"name": "r²SCAN", "program": "The DFT code and BoltzTraP2 26.3.1", "known_error": "In our tests on 28 metals, its plasma frequencies missed the measured ones by 13% in the median and were mostly too high, most of all in the magnets Fe and FeSn, at 1.7 and 2.6 times the measured."}, "notes": ["BoltzTraP2 interpolated the bands from 294 irreducible k-points. The sums over the Fermi surface are at 300 K, without spin–orbit coupling. The plasma frequency is Drude's, unscreened. All electrons are taken to have one mean free path λ, which isn't calculated. Correlations that make electrons heavier are left out."], "caution": "The crystal's structure or ground state is in some doubt; see the notes after the results.", "values": {"plasma_frequency_eV": 4.56, "rms_fermi_velocity_1e5_m_per_s": 5.92, "resistivity_times_mean_free_path_1e-16_ohm_m2": 15.2, "lowest_plasma_frequency_eV": 3.14, "highest_plasma_frequency_eV": 6.52, "resistivity_times_mean_free_path_along_best_axis_1e-16_ohm_m2": 7.93, "resistivity_times_mean_free_path_along_worst_axis_1e-16_ohm_m2": 28.0}, "structure": {"cell": {"a": 4.144, "c": 3.487}, "sites": [["Sc", "1a", 0, 0, 0], ["Rh", "2e", 0, 0.5, 0.5], ["Ge", "1c", 0.5, 0.5, 0]], "relaxed_in": "r²SCAN", "starting_structure": "a calculated one from the Alexandria database"}, "ground_state": {"method": "r²SCAN", "program": "dft", "energy_above_hull_meV_per_atom": 53, "magnetic_order": "none"}, "notes_on_the_results": {"notes": ["The plasma frequency is 3.14 eV in the ab plane and 6.52 along c, with a root mean square of 4.56. On their own k-mesh, these sums have 0.34 states per eV and atom at the Fermi level.", "The resistivity times λ is 28.0 × 10⁻¹⁶ Ω m² in the ab plane and 7.93 along c, with a harmonic mean of 15.2.", "The remaining notes are on the crystal's structure and ground state.", "Another structure of this formula, one from Alexandria in space group I4/mmm, lies 35 meV per atom below the crystal."]}, "run_times": {"this_property": ["r²SCAN single point with band energies, 3 runs (4 atoms, 700 k-points): from 6 s (bands at 125 k-points) to 7 s (bands at 320 k-points) on 4 vCPUs (AMD EPYC), summing to 20 s.", "BoltzTraP2, band interpolation and Boltzmann transport, 2 runs (4 atoms, 4 bands): 6 s (125 irreducible k-points) and 6 s (294 irreducible k-points) on 4 vCPUs (Intel Xeon).", "Together these used 2.1 vCPU-minutes."]}}